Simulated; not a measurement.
{"formula": "Ba2WO3F4", "space_group": "Cc", "property": "surface energy and band edges", "of": {"face": "(0 0 1)", "terminations": ["F, with OF at 0.08 Å beneath it as cut", "O, with BaOF at 0.65 Å beneath it as cut"]}, "method": {"name": "r²SCAN on a slab", "program": "dft"}, "notes": ["The cut breaks 12.9 Ba–F (2.61 to 3.01 Å), 3.7 Ba–O (2.85 to 2.99 Å) and 1.8 W–O (1.95 Å) bonds per nm², for the two new faces together.", "The slab's two sides differ, so its energy and stress are their means, and any pair of numbers is in the order of the terminations.", "The slab is bare and stoichiometric. A learned potential (PET-OMat) chose its cut.", "The values leave out spin–orbit coupling.", "The remaining notes are on the crystal's structure and ground state.", "In a wide-gap oxide of Ti, V, Nb, Ta, Mo or W, the gap in r²SCAN is typically 0 to 15% below the measured edge of absorption, by our tests.", "With spin–orbit coupling a gap in r²SCAN is usually too narrow, so it needn't be nearer the real one than the gap without."], "caution": "Some of these results are doubtful; see the notes after them.", "values": {"mean_surface_energy_J_per_m2": null, "ionisation_energy_eV": null, "electron_affinity_eV": null}, "structure": {"cell": {"a": 11.481, "b": 9.438, "c": 7.186, "beta": 126.06}, "sites": [["Ba", "4a", 0, 0.1181, 0], ["Ba", "4a", 0.2076, 0.3246, 0.6716], ["W", "4a", 0.3827, 0.031, 0.5483], ["O", "4a", 0.0583, 0.4077, 0.1783], ["O", "4a", 0.2833, 0.1835, 0.3929], ["O", "4a", 0.3674, 0.0607, 0.7919], ["F", "4a", 0.0022, 0.1507, 0.3785], ["F", "4a", 0.1886, 0.0834, 0.893], ["F", "4a", 0.32, 0.4628, 0.0567], ["F", "4a", 0.4619, 0.1664, 0.1905]], "relaxed_in": "r²SCAN", "starting_structure": "a calculated one from the Materials Project", "slab": {"atoms": 60, "thickness_A": 17.4, "surface_cell": {"a": 7.43, "b": 7.43, "gamma": 101.2}}}, "ground_state": {"method": "r²SCAN", "program": "dft", "energy_above_hull_meV_per_atom": 0, "magnetic_order": "none"}, "notes_on_the_results": {"notes": ["As cut, the slab has an electric field inside, from a polar cut or from charge that passes between its sides, and it wasn't relaxed. Another termination of this face needn't have one. Such a field tilts a slab's levels, and makes its energy depend on its thickness. So its figures are unreliable, and none is given as a value."], "on_the_method": {"known_error": "None applies, since it gives no value."}}, "run_times": {"this_property": ["The learned potential PET-OMat, first guess at the structure, which DFT may not use (20 atoms): 11 s on 4 vCPUs (Intel Xeon).", "The learned potential PET-OMat, screening and relaxations of candidate slabs, 5 runs (at most 128 atoms): from 2.8 min (1 face) to 10 min (12 faces) on 16 vCPUs, summing to 29 min.", "r²SCAN relaxation in a fixed cell, 2 runs (6 k-points, cell with vacuum): 50 s (60 atoms, 7 steps) and 2.1 min (100 atoms, 9 steps) on 16 vCPUs (AMD EPYC).", "r²SCAN single point, 9 runs: from 26 s (60 atoms, 4 k-points, cell with vacuum) to 7.2 min (100 atoms, 48 k-points, cell with vacuum) on 16 vCPUs (AMD EPYC), summing to 15 min.", "r²SCAN single point, 5 runs (20 atoms): from 13 s to 31 s (both of those: 45 k-points) on 4 vCPUs, summing to 1.7 min.", "r²SCAN single point with band energies (100 atoms, 9 k-points, bands at 17 k-points, cell with vacuum): 3.0 min on 16 vCPUs (AMD EPYC).", "r²SCAN single point with band energies, 2 runs (20 atoms, bands at 1 k-point): 16 s (3×3×3 k-mesh) and 20 s (18 k-points) on 4 vCPUs (AMD EPYC).", "HSE06 single point with band energies (20 atoms, 18 k-points, bands at 2 k-points): 47 s on 16 vCPUs (AMD EPYC).", "HSE06 single point (60 atoms, 4 k-points, cell with vacuum): 28 min on 16 vCPUs (AMD EPYC).", "Together these used 21 vCPU-hours.", "These runs were for 5 cuts of its faces together."]}}